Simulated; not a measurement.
{"property": "core-level binding energies and their shifts (XPS)", "surface": "Ru(0001), with a quarter layer of O in hcp hollows (2×2)", "species": "HCl (hydrogen chloride), adsorbed whole. Its Cl is bonded to 1 Ru of the surface. It donates 1 hydrogen bond.", "structure_from": "r²SCAN+rVV10 in our DFT code relaxed it, after a search with a learned potential. It's the lowest structure found in which the adsorbate stays whole, but the search also met a lower product of a reaction. In that functional it lies at -0.74 eV from the clean slab and the free adsorbate.", "series": ["Core levels after adsorption of the hydrides of Si, P, S and Cl on Ru(0001), with a quarter layer of O in hcp hollows (2×2), changing the element", "Core levels after adsorption of the hydrogen halides on Ru(0001), with a quarter layer of O in hcp hollows (2×2), changing the halogen", "Core levels after adsorption of chlorinating gases on Ru(0001), with a quarter layer of O in hcp hollows (2×2), changing the gas", "Core levels after adsorption of HCl on metals with adsorbed O, changing the metal, with its usual cover of O", "Core levels after adsorption of HCl on the metals, nitrides and oxides that meet in selective deposition, changing the surface", "Core levels after adsorption of HCl on Ru(0001), changing how the surface is ended"], "slab": "The slab was cut from the bulk crystal, with 4 atomic layers. The lowest 2 are held at the bulk's places. Here its cell has 64 Ru, 4 O, Cl and H in all, on 1.01 nm², which makes 0.99 of the added species per nm².", "definition": "A binding energy is the energy that takes one electron out of that atom's core shell, with the other electrons relaxed and the nuclei held, as in the main line of an X-ray photoelectron spectrum (XPS). It counts from the Fermi level. For a shift from a gas, the clean face's work function is added. A shift is this line less the other, so that a positive one is a higher binding energy. Its initial-state part is the change in the depth of the shell's Kohn–Sham level without a hole, and its final-state part is the rest, which is negative where the hole is better screened. Satellites, multiplets and vibrations are left out.", "method": "Plane-wave PAW DFT in VASP 6.6.1, in r²SCAN, RPBE and PBEsol, all on that one structure, with a cutoff of 450 eV, real-space projectors, Gaussian smearing of 0.15 eV, a shifted 3×3 mesh, and the Coulomb kernel cut off across the vacuum. The PAW files are Ru, O, Cl_GW and H. Each energy is the difference of two self-consistent total energies, with and without the hole (ΔSCF). The hole is spherical and has no spin, and the rest of the core is frozen. The runs have no spin. The electron goes to the Fermi level. Our own classical correction, for a charge and its mirror image with the calculated dipole, takes out the repulsion of the hole's periodic images. Charges are Bader's, from critic2, and count the hole's own. They're only a rough guide to a shift, since a hole makes its atom's basin swell, and the border between two atoms of one element moves easily. So a species' gain of Bader electrons overstates what the hole draws from the slab, most of all where its atom is bonded to the surface. A bond here is a distance within about 0.4 Å of the sum of two covalent radii.", "scale": "The calculation gives only differences, so each functional is made to match one measured line of each element, which no shift depends on: Cl 2p3/2 at 207.39 eV in HCl gas (as given by Beach, 1985); Ru 3d5/2 at 280 eV from the Fermi level in ruthenium (as given by the X-Ray Data Booklet).", "known_errors": "Our lab check was on faces of metals, clean and with atoms or small molecules. r²SCAN missed 19 measured shifts of the substrate's own top atoms by 0.07 eV on average, or 20% of their mean size (RPBE by 0.06 eV and PBEsol by 0.06 eV), and by 0.1 at most, and had the right sign in 15 of the 15 of 0.2 eV or more. It missed 34 binding energies by 0.20 eV on average, or 0.05% (RPBE by 0.26 eV and PBEsol by 0.27 eV), and by 0.7 at most. In a change of those from one species or surface to another it missed by 0.29 eV, or 23% of the changes' mean size. That met our own marks. On the molecules by which we chose the PAW files, r²SCAN's shifts differed on average from those of all-electron PySCF, whose whole core relaxes, by 0.09 eV for Cl (3%; 7 molecules; 0.03 eV in the final-state part alone) and 0.34 eV for Ru (5%; 3 molecules; 0.07 eV in the final-state part alone). In tests on Al, Cu or Ru, a line moved by 0.02 eV on average and 0.07 at most with the holes twice as far apart, at the same coverage (6 holes, in PBEsol); by 0.01 eV on average and 0.02 at most with a finer k-mesh (6 holes, in PBEsol); by 0.04 eV on average and 0.14 at most with a cutoff of 600 eV and exact projectors (6 holes, in r²SCAN). At the top of a tall species the holes' distance moved one by 0.11 eV. No thicker slab of a metal was tested. No shift of a surface species from a free molecule was checked against measurements, and such a one also has the error of the face's vacuum level. The lines are for this coverage, and include the field of the species in the other cells. In three PBEsol tests outside metals, a quarter of the coverage moved a line by 0.14 to 0.37 eV, or 14 to 27% of the species' change to the vacuum level. A line also depends on its structure: bonds 0.02 Å shorter moved one molecule's Hf 4f by 0.22 eV.", "substrate": {"about": "Its own lines are of a hole in a supercell of 96 atoms of the bulk crystal, at the slab's calculated lattice. The scales' crystals have lattices of their own, so even a pure metal's line can differ a little from the one that sets its scale.", "binding_energy_eV": {"Ru 3d5/2": {"r²SCAN": 279.99, "RPBE": 280.0, "PBEsol": 279.99}}, "clean_face's_work_function_eV": {"r²SCAN": 5.21, "RPBE": 5.02, "PBEsol": 5.3}, "work_function_with_the_species_in_r²SCAN_eV": 4.9}, "lines": [{"line": "Cl 2p3/2", "atom": "Cl1", "which_is": "Cl in HCl, bonded to H, and to Ru of the surface", "atoms_like_it_with_itself": 1, "bond_lengths_ang": {"H": [1.32], "surface Ru": [2.56]}, "hydrogen_bonds": ["donated to O, 1.92 Å from the H"], "height_over_the_clean_face's_outermost_heavy_atom_ang": 1.4, "binding_energy_eV": {"r²SCAN": 200.36, "RPBE": 200.35, "PBEsol": 200.26}, "shifts": [{"from": "free HCl's Cl bonded to H", "eV": {"r²SCAN": -1.82, "RPBE": -2.01, "PBEsol": -1.83}, "initial-state_part_in_r²SCAN_eV": 1.59, "final-state_part_in_r²SCAN_eV": -3.41}], "in_r²SCAN": {"bader_charge_without_and_with_the_hole_e": [-0.35, 0.1], "species'_gain_of_bader_electrons_with_the_hole": 0.43, "correction_for_the_hole's_images_already_included_eV": -0.04}}, {"line": "Ru 3d5/2", "atom": "Ru2", "which_is": "surface Ru bonded to 9 Ru, and to Cl of the species", "atoms_like_it_with_itself": 1, "bond_lengths_ang": {"Ru": "2.58 to 2.72", "species Cl": [2.56]}, "height_over_the_clean_face's_outermost_heavy_atom_ang": -1.2, "binding_energy_eV": {"r²SCAN": 279.6, "RPBE": 279.63, "PBEsol": 279.66}, "shifts": [{"from": "the substrate's own line", "eV": {"r²SCAN": -0.39, "RPBE": -0.36, "PBEsol": -0.33}, "initial-state_part_in_r²SCAN_eV": -0.36, "final-state_part_in_r²SCAN_eV": -0.03}], "in_r²SCAN": {"bader_charge_without_and_with_the_hole_e": [0.07, -0.22], "correction_for_the_hole's_images_already_included_eV": 0.0}}], "agreement_of_the_functionals": {"shifts_whose_sign_they_agree_on": 2, "shifts_whose_sign_they_disagree_on": 0, "their_mean_span": "0.13 eV, or 12% of the shifts' mean size"}, "clean_face's_top_atoms'_binding_energies_in_r²SCAN_eV": ["Ru bonded to O and 9 Ru, 1.1 Å deep: 280.10", "Ru bonded to 9 Ru, 1.2 Å deep: 279.49", "Ru bonded to 12 Ru, 3.2 Å deep: 280.20"], "structure": {"about": "In Å, with z along the outward normal. The atoms with lines are numbered, and the rest of the species and the slab's nearest atoms follow.", "cell_ang": [[10.788, 0.0, 0.0], [-5.394, 9.343, 0.0], [0.0, 0.0, 19.0]], "atoms": ["Cl1 0.00 0.00 0.00", "Ru2 0.22 0.13 -2.55", "H -1.14 -0.66 -0.10", "O -2.42 -1.41 -1.31", "Ru 0.24 -1.45 -4.58", "Ru -1.14 0.93 -4.58", "Ru 1.61 0.92 -4.57", "Ru -1.04 -2.27 -2.51", "Ru -2.48 0.22 -2.51", "Ru 1.51 -2.26 -2.50", "Ru -1.20 2.44 -2.50", "Ru 2.94 0.22 -2.49", "Ru 1.67 2.43 -2.49", "O 0.24 3.24 -1.36", "O 2.93 -1.43 -1.36"]}, "run_times": ["the ground state of a slab in VASP, in PBEsol and then RPBE and then r²SCAN (70 atoms): 1,147 s on 16 vCPUs (Intel Xeon).", "a core hole of a slab in VASP, in PBEsol and then RPBE and then r²SCAN, 2 runs (70 atoms): 1,120 to 2,216 s each on 16 vCPUs (AMD EPYC)."]}